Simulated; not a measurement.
{"formula": "C3H3IO2", "space_group": "Cmce", "property": "Bader charges", "method": {"name": "r²SCAN+rVV10, with Bader's analysis of the density", "program": "our DFT code", "known_error": "In our tests on over 100 crystals, our DFT code's and VASP's mean charges of an element differed by 0.01 e in the median, and by about 0.3 e at most, in perchlorates, where our DFT code's match a calculation with all the electrons."}, "notes": ["Sites are numbered by element in the order of the structure's list, and are given only where an element's atoms differ by 0.05 e or more.", "A Bader charge is not an oxidation state: in a salt it's usually smaller, and in an alloy it also counts how the atoms share the space.", "Our own script averages the atoms' charges, and gives any maximum of the density on a bond between two like atoms of a non-metal or metalloid to those atoms.", "The values leave out spin–orbit coupling.", "The remaining notes are on the crystal's structure and ground state.", "In a crystal of molecules, the gap in r²SCAN+rVV10 was typically 35 to 45% narrower than by G₀W₀ in our tests.", "With spin–orbit coupling a gap in r²SCAN+rVV10 is usually too narrow, so it needn't be nearer the real one than the gap without."], "values": {"mean_charges_e": {"C": 0.46, "H": 0.31, "O": -1.23, "I": 0.15}, "charges_of_unlike_sites_e": {"C1": -0.33, "C2": 1.67, "C3": 0.03, "H1": 0.19, "H2": 0.09, "H3": 0.66}, "mean_basin_volumes_Å3": {"C": 9.5, "H": 4.1, "O": 17.2, "I": 42.3}}, "structure": {"cell": {"a": 6.166, "b": 5.569, "c": 27.361}, "sites": [["C", "8f", 0, 0.0671, 0.1267], ["C", "8f", 0, 0.1152, 0.5651], ["C", "8f", 0, 0.1994, 0.616], ["H", "8f", 0, 0.0744, 0.9005], ["H", "8f", 0, 0.0596, 0.6436], ["H", "8f", 0, 0.2091, 0.4979], ["O", "8f", 0, 0.1023, 0.444], ["O", "8f", 0, 0.2168, 0.0316], ["I", "8f", 0, 0.0647, 0.8023]], "relaxed_in": "r²SCAN+rVV10", "starting_structure": "a measured one from the Crystallography Open Database"}, "ground_state": {"method": "r²SCAN+rVV10", "program": "our DFT code", "energy_above_hull_meV_per_atom": 246, "magnetic_order": "none"}, "notes_on_the_results": {"notes": ["The remaining notes are on the crystal's structure and ground state.", "Its volume ends 7% smaller than in the measured structure from which it began. The calculation leaves out thermal and zero-point expansion."]}, "run_times": {"this_property": ["Our DFT code, r²SCAN+rVV10 single point with Bader charges (36 atoms, 100 k-points): 22 s on 16 vCPUs (AMD EPYC)."]}}